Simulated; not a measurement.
{"formula": "Ba8Zn2Ga", "space_group": "C2/m", "property": "plasma frequency and Fermi velocity", "method": {"name": "r²SCAN", "program": "The DFT code and BoltzTraP2 26.3.1", "known_error": "In our tests on 28 metals, its plasma frequencies missed the measured ones by 13% in the median and were mostly too high, most of all in the magnets Fe and FeSn, at 1.7 and 2.6 times the measured."}, "notes": ["BoltzTraP2 interpolated the bands from 2684 irreducible k-points. The sums over the Fermi surface are at 300 K, without spin–orbit coupling. The plasma frequency is Drude's, unscreened. All electrons are taken to have one mean free path λ, which isn't calculated. Correlations that make electrons heavier are left out.", "These are the figures of the magnetic order that is given, and can change much with that order.", "The remaining notes are on the crystal's structure and ground state.", "r²SCAN can give a metal moments that are too large, or that the real one lacks, and can choose the wrong order."], "structure": {"cell": {"a": 21.022, "b": 5.938, "c": 8.155, "beta": 105.05}, "sites": [["Ba", "4i", 0.0904, 0, 0.4298], ["Ba", "4i", 0.1654, 0, 0.9625], ["Ba", "4i", 0.2935, 0, 0.6721], ["Ba", "4i", 0.4622, 0, 0.1917], ["Zn", "4i", 0.3079, 0, 0.2789], ["Ga", "2a", 0, 0, 0]], "relaxed_in": "r²SCAN", "starting_structure": "a calculated one from the Alexandria database"}, "values": {"plasma_frequency_eV": 1.59, "rms_fermi_velocity_1e5_m_per_s": 2.13, "resistivity_times_mean_free_path_1e-16_ohm_m2": 45.0, "lowest_plasma_frequency_eV": 1.3, "highest_plasma_frequency_eV": 1.94, "resistivity_times_mean_free_path_along_best_axis_1e-16_ohm_m2": 31.2, "resistivity_times_mean_free_path_along_worst_axis_1e-16_ohm_m2": 62.9, "spin_polarisation_of_current_percent": -16}, "ground_state": {"method": "r²SCAN", "program": "dft", "energy_above_hull_meV_per_atom": 46, "magnetic_order": "ferromagnetic"}, "notes_on_the_results": {"notes": ["The plasma frequency is 1.94 eV along b, 1.46 at 21° from [10−1] and 1.30 at 28° from [101], with a root mean square of 1.59.", "The resistivity times λ is 31.2 × 10⁻¹⁶ Ω m² along b, 53.3 at 11° from [10−1] and 62.9 at 30° from the normal to the ab plane, with a harmonic mean of 45.0.", "The mean plasma frequency is 1.03 eV for the majority spin and 1.21 eV for the minority spin, which add in squares. In these sums the two spins have 0.35 and 0.60 states per eV and atom, with root-mean-square velocities of 2.29 and 2.04 × 10⁵ m/s. With one relaxation time, the current's spin polarisation is 16%, in favour of the minority spin."]}, "run_times": {"this_property": ["r²SCAN single point with band energies, 11 runs (11 atoms, 240 k-points, spin-polarised): from 81 s (bands at 352 k-points) to 3.6 min (bands at 128 k-points) on 16 vCPUs (AMD EPYC), summing to 25 min.", "BoltzTraP2, band interpolation and Boltzmann transport, 5 runs (11 atoms): from 3 s (16 bands, 57 irreducible k-points) to 36 s (17 bands, 2,684 irreducible k-points) on 4 vCPUs (Intel Xeon), summing to 51 s.", "Together these used 6.7 vCPU-hours."]}}